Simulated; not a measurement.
{"material": "amorphous Ge₃₂As₂₄Te₄₄", "family": "selector and phase-change alloys", "design": {"base": "Te", "second": "As", "second_percent": 24, "third": "Ge", "third_percent": 32, "fourth": null, "fourth_percent": 0}, "nominal_atomic_percent": {"As": 24.0, "Ge": 32.0, "Te": 44.0}, "method": "One cell of this glass, which learned potentials quenched from the melt and DFT then relaxed. One cell's values scatter about the glass's. The melts were cooled under a load, which was chosen to bring six trial glasses near their measured densities. So fast a quench leaves more disorder than a real glass has, and the composition may really crystallise or unmix. The cells were relaxed in r²SCAN+rVV10 at one k-point, without spin, first by VASP and then more tightly by our DFT code, which moved this cell's atoms by up to 0.18 Å. The density, the neighbours, the spectrum and HSE06's levels are our DFT code's, of the cells as it left them. The moduli, the formation energy and any dielectric constant are VASP's, of the cells as VASP had left them. A cell counts as relaxed if no force is over 0.15 eV/Å. A learned potential proposes how the ions follow a strain or a field, and directions in which it slides are pinned. That can leave one cell's modulus a fifth too high. The moduli are Voigt's averages, an upper bound. Neighbours are counted within 0.4 Å of the sum of their covalent radii but not across four-membered rings, and their means are over the atoms. The mean bond length averages each kind of bond's median. The formation energy is from the elements' crystals and molecules, whose runs had their own cutoff and k-meshes, with no correction. The electrons' responses are plain r²SCAN's. The spectrum is our DFT code's, of independent electrons on a 2×2×2 mesh, with the empty bands raised by HSE06's shift. Tauc's line is fitted where α is 100,000 to 400,000 per cm. The index is at 1550 nm, from that spectrum alone. The index leaves out the defects' absorption, below the Tauc gap or under 0.25 eV in r²SCAN. A nearly gapless cell's index can be a fifth from the others'. In plain r²SCAN this cell's gap is 0.57 eV at Γ, but 0.44 eV on the spectrum's mesh, so a gap at Γ overstates its band gap.", "check_against_measurements": {"summary": "Against measurements on chalcogenide films and glasses, this method's mean error, and its root-mean-square error in a change, were: density 3% low and 4% (32 cases, and 1 with no value); Young's modulus 14% low and 20% (32 cases); index 7% high and 11% (18 cases); dielectric constant κ 4% high and 24% (8 cases, and 2 with no value); Tauc gap 22% low and 29% (27 cases). Over amorphous materials of all sorts, they were 1% high and 2% for 50 bond lengths, and 1% high and 13% for 53 coordination numbers. Between like materials the Tauc gap did no better than predicting no change. There were too few cases to judge dielectric constant κ. No formation energy or thermal conductivity was compared. The check didn't have our DFT code's relaxation, spectra and levels, so the errors with those are untested.", "properties": {"density": {"bar": "met", "least_change_taken_as_resolved": "10%"}, "Young's modulus": {"bar": "missed, with an error in a change of 20%, against a bar of 13% and 44% for predicting no change", "least_change_taken_as_resolved": "22%"}, "refractive index": {"bar": "missed, with an error in a change of 11%, against a bar of 3.5% and 22% for predicting no change", "least_change_taken_as_resolved": "13%"}, "mean bond length": {"bar": "missed, with an error in a change of 2.7% among films, against a bar of 2% and 22% for predicting no change", "least_change_taken_as_resolved": "4%"}, "mean coordination number": {"bar": "missed, with an error in a change of 13% (15% among films), against a bar of 10% and 69% for predicting no change", "least_change_taken_as_resolved": "17%"}}, "failed": {"Tauc gap, between like materials": "an error in a change of 29%, against a bar of 9% and 24% for predicting no change"}}, "atoms_in_the_cell": {"As": 24, "Ge": 32, "Te": 44}, "density_g_per_cm3": 5.267, "youngs_modulus_gpa": null, "mean_coordination": 2.88, "mean_bond_length_angstrom": 2.603, "formation_energy_ev_per_atom": 0.061, "static_dielectric_constant": null, "refractive_index": 4.372, "tauc_gap_ev": 0.569, "bulk_modulus_gpa": null, "shear_modulus_gpa": null, "electronic_dielectric_constant": null, "hse06_gap_between_levels_at_gamma_ev": 0.839, "failures": [], "structure_from_the_learned_potential": {"cubic_cell_side_angstrom": 14.576, "positions_angstrom": {"As": [[13.867, 0.167, 0.249], [9.262, 14.43, 10.85], [4.139, 11.102, 3.414], [3.076, 7.572, 12.795], [12.073, 4.717, 7.639], [14.094, 1.315, 3.701], [4.821, 5.766, 12.826], [13.48, 0.318, 10.987], [3.992, 8.453, 10.619], [3.884, 7.053, 4.972], [4.152, 1.38, 9.514], [3.485, 9.375, 1.745], [5.56, 6.515, 10.559], [1.179, 6.286, 11.731], [13.542, 5.214, 9.548], [13.319, 13.846, 2.489], [11.547, 1.754, 10.4], [10.296, 12.257, 10.252], [4.353, 1.438, 11.969], [0.458, 14.185, 6.767], [1.556, 1.716, 2.33], [9.693, 10.473, 12.832], [7.746, 7.327, 11.456], [8.745, 12.33, 14.239]], "Ge": [[12.493, 2.16, 0.191], [3.066, 0.262, 3.676], [5.772, 14.108, 9.203], [1.115, 10.363, 5.968], [12.69, 13.628, 12.999], [6.272, 1.677, 5.393], [8.187, 2.358, 1.819], [2.244, 13.578, 0.144], [12.388, 2.306, 8.126], [10.234, 14.045, 13.138], [10.571, 8.921, 1.981], [13.416, 11.224, 12.826], [12.444, 3.849, 11.308], [10.182, 12.062, 1.707], [6.208, 2.719, 9.113], [8.301, 4.775, 6.223], [2.315, 7.752, 3.138], [12.257, 6.967, 10.738], [7.188, 10.66, 9.085], [7.618, 9.807, 11.526], [2.182, 7.064, 9.628], [2.055, 3.989, 3.215], [1.991, 6.19, 6.352], [12.543, 13.079, 9.613], [7.005, 10.027, 0.757], [8.792, 7.354, 9.234], [10.301, 9.974, 6.303], [5.048, 5.414, 1.368], [5.138, 14.554, 2.342], [6.73, 1.205, 13.01], [9.472, 5.599, 3.187], [12.744, 13.429, 7.189]], "Te": [[9.011, 10.443, 3.532], [10.741, 14.317, 2.831], [1.22, 11.165, 14.041], [11.03, 8.75, 9.225], [0.571, 8.018, 7.667], [12.696, 3.256, 2.546], [3.121, 3.764, 12.36], [8.059, 5.007, 1.057], [4.553, 4.298, 3.905], [7.433, 3.288, 11.34], [1.956, 5.846, 1.318], [4.871, 12.668, 0.622], [0.393, 1.908, 8.026], [5.013, 11.864, 8.205], [7.128, 14.082, 3.899], [7.582, 0.874, 7.776], [6.887, 13.298, 11.45], [5.535, 2.209, 0.925], [0.3, 4.796, 4.977], [14.09, 3.541, 13.241], [1.614, 12.616, 8.523], [9.061, 8.344, 14.446], [1.862, 12.464, 3.572], [5.528, 9.964, 13.044], [6.951, 8.46, 7.696], [14.204, 11.127, 10.029], [9.887, 1.979, 13.985], [12.525, 11.351, 5.683], [9.859, 3.415, 4.592], [3.749, 0.907, 6.087], [2.779, 4.808, 8.445], [11.758, 6.752, 2.719], [9.547, 4.807, 8.579], [3.777, 9.669, 5.788], [11.239, 0.792, 6.352], [9.15, 12.034, 7.798], [10.595, 5.49, 12.115], [13.981, 8.163, 12.282], [8.231, 7.06, 4.938], [0.137, 8.885, 3.854], [5.9, 4.609, 7.31], [12.365, 10.673, 1.218], [2.58, 14.119, 12.095], [5.715, 8.074, 2.251]]}}, "structure_relaxed_by_dft": {"cubic_cell_side_angstrom": 14.533, "positions_angstrom": {"As": [[13.907, 0.207, 0.29], [9.299, 14.406, 10.866], [4.044, 10.996, 3.369], [3.15, 7.525, 12.807], [12.095, 4.802, 7.723], [14.169, 1.191, 3.8], [4.909, 5.69, 12.652], [13.463, 0.38, 10.989], [3.967, 8.461, 10.628], [3.882, 7.067, 5.03], [4.179, 1.334, 9.511], [3.238, 9.278, 1.766], [5.553, 6.541, 10.38], [1.162, 6.279, 11.829], [13.519, 5.247, 9.686], [13.395, 13.723, 2.473], [11.513, 1.806, 10.442], [10.365, 12.242, 10.257], [4.217, 1.372, 11.941], [0.494, 14.282, 6.693], [1.61, 1.608, 2.376], [9.714, 10.447, 12.906], [7.732, 7.263, 11.384], [8.788, 12.356, 14.288]], "Ge": [[12.542, 2.223, 0.403], [3.064, 0.183, 3.778], [5.808, 14.031, 9.215], [0.968, 10.203, 6.059], [12.643, 13.682, 13.024], [6.25, 1.813, 5.482], [7.702, 2.322, 1.697], [2.09, 13.488, 0.271], [12.382, 2.377, 8.177], [10.213, 14.112, 13.174], [10.702, 8.555, 2.385], [13.091, 11.209, 12.955], [12.396, 3.878, 11.413], [10.316, 12.042, 1.702], [6.214, 2.736, 9.071], [8.35, 5.27, 6.033], [2.192, 7.645, 3.271], [12.232, 7.014, 10.842], [7.315, 10.468, 8.999], [7.701, 9.757, 11.484], [2.14, 7.038, 9.718], [2.123, 3.872, 3.277], [2.116, 6.024, 6.481], [12.544, 13.149, 9.528], [6.911, 10.131, 0.82], [8.871, 7.218, 9.204], [10.212, 10.14, 5.902], [4.929, 5.384, 1.34], [5.068, 14.472, 2.415], [6.591, 1.339, 12.938], [9.453, 5.336, 2.67], [12.707, 13.557, 7.09]], "Te": [[8.864, 10.871, 3.581], [10.877, 14.336, 2.763], [1.275, 11.244, 13.477], [11.044, 8.663, 9.211], [0.561, 7.816, 7.686], [12.858, 3.237, 2.805], [3.126, 3.767, 12.281], [7.665, 4.892, 0.764], [4.645, 4.286, 3.889], [7.395, 3.372, 11.28], [1.732, 5.768, 1.457], [4.673, 12.474, 0.824], [0.416, 1.936, 8.14], [5.133, 11.739, 8.229], [7.132, 14.202, 3.859], [7.616, 0.848, 7.816], [6.913, 13.326, 11.487], [5.019, 2.074, 0.875], [0.467, 4.516, 5.159], [14.08, 3.614, 13.336], [1.643, 12.651, 8.412], [9.061, 8.52, 0.116], [1.809, 12.38, 3.713], [5.579, 10.0, 12.954], [7.179, 8.3, 7.511], [14.187, 11.147, 9.716], [9.999, 2.074, 14.046], [12.524, 11.502, 5.538], [9.05, 3.267, 4.324], [3.696, 0.956, 6.142], [2.833, 4.757, 8.658], [11.673, 6.031, 1.565], [9.539, 4.685, 8.486], [3.649, 9.593, 5.863], [11.265, 1.015, 6.262], [9.199, 12.009, 7.856], [10.535, 5.546, 12.17], [14.017, 8.26, 12.298], [8.673, 7.444, 3.937], [14.479, 8.575, 4.112], [6.012, 4.512, 7.148], [12.53, 10.765, 1.1], [2.505, 13.68, 12.183], [5.564, 8.083, 2.168]]}}, "structure_as_vasp_had_left_it": {"cubic_cell_side_angstrom": 14.545, "positions_angstrom": {"As": [[13.914, 0.201, 0.285], [9.295, 14.396, 10.874], [4.073, 11.035, 3.304], [3.121, 7.549, 12.82], [12.082, 4.792, 7.729], [14.189, 1.192, 3.798], [4.863, 5.693, 12.681], [13.467, 0.367, 10.989], [3.955, 8.473, 10.638], [3.886, 7.097, 5.028], [4.175, 1.316, 9.488], [3.289, 9.278, 1.722], [5.529, 6.535, 10.406], [1.141, 6.293, 11.834], [13.511, 5.25, 9.69], [13.412, 13.723, 2.473], [11.511, 1.791, 10.448], [10.37, 12.23, 10.274], [4.236, 1.396, 11.921], [0.492, 14.272, 6.693], [1.609, 1.627, 2.358], [9.722, 10.446, 12.906], [7.715, 7.249, 11.416], [8.783, 12.35, 14.299]], "Ge": [[12.539, 2.218, 0.408], [3.076, 0.202, 3.748], [5.815, 14.026, 9.203], [0.988, 10.241, 6.032], [12.647, 13.681, 13.029], [6.252, 1.846, 5.484], [7.764, 2.341, 1.734], [2.1, 13.53, 0.228], [12.379, 2.36, 8.177], [10.209, 14.102, 13.184], [10.733, 8.58, 2.392], [13.168, 11.215, 13.006], [12.393, 3.869, 11.419], [10.305, 12.041, 1.716], [6.214, 2.721, 9.086], [8.341, 5.287, 6.062], [2.213, 7.675, 3.249], [12.213, 7.008, 10.855], [7.303, 10.456, 9.014], [7.692, 9.747, 11.501], [2.117, 7.061, 9.717], [2.129, 3.885, 3.278], [2.098, 6.068, 6.469], [12.552, 13.137, 9.535], [6.94, 10.122, 0.83], [8.85, 7.202, 9.23], [10.188, 10.126, 5.909], [4.967, 5.392, 1.355], [5.086, 14.519, 2.383], [6.604, 1.28, 12.971], [9.503, 5.364, 2.714], [12.717, 13.534, 7.093]], "Te": [[8.835, 10.89, 3.6], [10.887, 14.339, 2.767], [1.274, 11.203, 13.628], [11.02, 8.657, 9.225], [0.543, 7.862, 7.676], [12.872, 3.238, 2.812], [3.067, 3.79, 12.251], [7.715, 4.922, 0.799], [4.66, 4.279, 3.903], [7.36, 3.359, 11.324], [1.765, 5.779, 1.442], [4.697, 12.508, 0.797], [0.408, 1.929, 8.128], [5.133, 11.738, 8.208], [7.151, 14.256, 3.828], [7.628, 0.846, 7.823], [6.912, 13.282, 11.467], [5.084, 2.119, 0.835], [0.458, 4.545, 5.147], [14.078, 3.613, 13.346], [1.647, 12.653, 8.423], [9.091, 8.516, 0.112], [1.825, 12.405, 3.659], [5.574, 9.985, 12.983], [7.159, 8.28, 7.528], [14.219, 11.152, 9.769], [9.981, 2.06, 14.055], [12.527, 11.464, 5.553], [9.102, 3.288, 4.371], [3.699, 0.954, 6.126], [2.809, 4.783, 8.641], [11.724, 6.065, 1.602], [9.526, 4.667, 8.51], [3.676, 9.622, 5.834], [11.271, 0.984, 6.26], [9.194, 12.0, 7.877], [10.526, 5.53, 12.196], [13.981, 8.269, 12.317], [8.717, 7.468, 3.992], [14.508, 8.606, 4.083], [5.988, 4.5, 7.169], [12.537, 10.784, 1.141], [2.602, 13.834, 12.159], [5.608, 8.082, 2.205]]}}, "notes_on_the_results": {"why_null": "Values of youngs_modulus_gpa, bulk_modulus_gpa, shear_modulus_gpa, electronic_dielectric_constant and static_dielectric_constant that aren't known to be sound are left out."}, "run_times": ["melt and quench on a learned NEP in LAMMPS, and an anneal on PET-MAD-S 1.6, 6 runs (100 atoms): 793 to 1,106 s each on 4 vCPUs (AMD EPYC, Intel Xeon).", "r²SCAN+rVV10 relaxation in our DFT code, 6 runs (100 atoms): 136 to 225 s each on 8 vCPUs (Intel Xeon).", "r²SCAN optical spectrum and HSE06 levels in our DFT code, 6 runs (100 atoms): 122 to 176 s each on 16 vCPUs (AMD EPYC, Intel Xeon)."]}